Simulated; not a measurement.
{"formula": "C18H26N6O10", "space_group": "P-1", "property": "refractive index and optical absorption", "method": {"name": "r²SCAN+rVV10 by independent particles, moved to HSE06's gap, without excitons, local fields, phonons or spin–orbit coupling", "program": "dft", "known_error": "In our tests on three crystals of molecules or rare-gas atoms the refractive index was 6 to 9% too high, partly because their relaxed cells are denser than the measured ones."}, "notes": ["Local fields, which are strong in a molecule or a molecular ion, would lower the index most along its bonds, and can halve the birefringence, though they hardly changed a carbonate's.", "The onsets rest on HSE06's gap, which is too narrow in such crystals, and leave out excitons, which lower a real edge and so take back much of that error, or reverse it. In our two tests, that gap lay 0.3 and 0.4 eV above the measured edge of absorption.", "Coordinates of k are in the reciprocal axes of the conventional cell.", "The remaining notes are on the crystal's structure and ground state.", "In a crystal of molecules, the gap in r²SCAN+rVV10 was typically 35 to 45% narrower than by G₀W₀ in our tests."], "values": {"refractive_index_at_long_wavelengths": 1.68, "electronic_permittivity": 2.83, "refractive_index_at_589_nm": 1.71, "refractive_index_at_589_nm_by_polarisation": {"at 26° from b": 1.52, "nearly perpendicular to the ab plane": 1.77, "at 31° from a": 1.82}, "birefringence_at_long_wavelengths": 0.265, "birefringence_at_589_nm": 0.292, "abbe_number": 36, "onset_of_direct_absorption_at_1_per_μm_eV": 4.95, "onset_above_band_gap_eV": 0.23, "onset_of_direct_absorption_at_10_per_μm_eV": 5.44, "direct_absorption_at_589_nm_per_μm": 0, "efficiency_of_an_ideal_solar_cell_0.5_μm_thick_by_direct_absorption_percent": 0.0}, "structure": {"cell": {"a": 6.989, "b": 6.97, "c": 10.394, "alpha": 97.76, "beta": 93.05, "gamma": 97.36}, "sites": [["C", "2i", 0.0432, 0.3955, 0.1045], ["C", "2i", 0.1209, 0.9526, 0.2752], ["C", "2i", 0.1488, 0.5296, 0.912], ["C", "2i", 0.2551, 0.6325, 0.5313], ["C", "2i", 0.2789, 0.086, 0.3553], ["C", "2i", 0.3108, 0.2665, 0.9958], ["C", "2i", 0.3988, 0.1943, 0.8719], ["C", "2i", 0.4519, 0.7359, 0.5553], ["C", "2i", 0.4577, 0.1713, 0.3252], ["H", "2i", 0.0228, 0.2611, 0.1478], ["H", "2i", 0.0248, 0.2396, 0.917], ["H", "2i", 0.0698, 0.4833, 0.403], ["H", "2i", 0.1499, 0.5022, 0.1659], ["H", "2i", 0.157, 0.1028, 0.5422], ["H", "2i", 0.2044, 0.4942, 0.8174], ["H", "2i", 0.2539, 0.6376, 0.9738], ["H", "2i", 0.2728, 0.1433, 0.0487], ["H", "2i", 0.2886, 0.1024, 0.8036], ["H", "2i", 0.4097, 0.3788, 0.0586], ["H", "2i", 0.4792, 0.3134, 0.7187], ["H", "2i", 0.5068, 0.1029, 0.9002], ["H", "2i", 0.484, 0.8334, 0.7684], ["O", "2i", 0.0151, 0.1257, 0.668], ["O", "2i", 0.1379, 0.9251, 0.1535], ["O", "2i", 0.1434, 0.63, 0.6196], ["O", "2i", 0.2091, 0.5478, 0.4115], ["O", "2i", 0.4907, 0.3506, 0.8138], ["N", "2i", 0.1263, 0.3502, 0.9762], ["N", "2i", 0.2716, 0.1332, 0.4857], ["N", "2i", 0.4316, 0.241, 0.542]], "relaxed_in": "r²SCAN+rVV10", "starting_structure": "a measured one from the Crystallography Open Database"}, "ground_state": {"method": "r²SCAN+rVV10", "program": "dft", "energy_above_hull_meV_per_atom": 198, "magnetic_order": "none"}, "notes_on_the_results": {"notes": ["Every transition is moved up by 1.02 eV, which makes the least direct gap 4.76 eV, as in HSE06. The band gap in HSE06 is 4.73 eV, and without phonons nothing is absorbed between the two.", "The transition across r²SCAN+rVV10's least direct gap, at the zone-boundary point k = (0, 0.5, 0), is weak: its Kane energy 2|p|²/m is 0.07 eV, as a mean over polarisations. The first transition at that point whose mean Kane energy is 1 eV or more lies 1.00 eV higher.", "Some polarisation reaches 1 per μm at 4.77 eV, and at 5.44 eV all of them do, a spread of 0.66 eV. The first polarisation lies at 44° from c and the last at 34° from b, 67° apart.", "Up to 12 eV, the mean ε₂, smoothed by 0.1 eV, has peaks of 3.8 at 5.9 eV and 0.84 at 7.5 eV."]}, "run_times": {"this_property": ["HSE06 single point with band energies (60 atoms, 12 k-points, bands at 7 k-points): 40 s on 16 vCPUs (Intel Xeon).", "r²SCAN+rVV10 single point with independent-particle optics (60 atoms, 36 k-points, 18-point k-mesh for the optics, 225 bands, k·p interpolation between the k-points): 31 s on 16 vCPUs (AMD EPYC).", "r²SCAN+rVV10 single point with independent-particle optics (60 atoms, 36 k-points, 1 k-point for the optics, 86 empty bands): 36 s on 16 vCPUs (Intel Xeon).", "Together these used 29 vCPU-minutes."]}}